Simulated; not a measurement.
{"formula": "CsK2ZrCl8", "space_group": "P2/m", "property": "Bader charges", "method": {"name": "r²SCAN+rVV10, with Bader's analysis of the density", "program": "our DFT code", "known_error": "In our tests on over 100 crystals, our DFT code's and VASP's mean charges of an element differed by 0.01 e in the median, and by about 0.3 e at most, in perchlorates, where our DFT code's match a calculation with all the electrons."}, "notes": ["Sites are numbered by element in the order of the structure's list, and are given only where an element's atoms differ by 0.05 e or more.", "A Bader charge is not an oxidation state: in a salt it's usually smaller, and in an alloy it also counts how the atoms share the space.", "Our own script averages the atoms' charges, and gives any maximum of the density on a bond between two like atoms of a non-metal or metalloid to those atoms.", "The remaining notes are on the crystal's structure and ground state.", "r²SCAN+rVV10 can choose the wrong magnetic order, or give one to a crystal that really has none."], "caution": "The crystal's structure or ground state is in some doubt; see the notes after the results.", "structure": {"cell": {"a": 5.619, "b": 6.9, "c": 9.134, "beta": 107.85}, "sites": [["Cs", "1a", 0, 0, 0], ["K", "2n", 0.3523, 0.5, 0.6903], ["Zr", "1c", 0, 0, 0.5], ["Cl", "2m", 0.3632, 0, 0.737], ["Cl", "2n", 0.2404, 0.5, 0.9995], ["Cl", "4o", 0.1819, 0.2547, 0.3779]], "relaxed_in": "r²SCAN+rVV10", "starting_structure": "a calculated one from the Alexandria database"}, "values": {"mean_charges_e": {"Cs": 0.89, "K": 0.87, "Zr": 2.45, "Cl": -0.63}, "charges_of_unlike_sites_e": {"Cl1": -0.7, "Cl2": -0.43, "Cl3": -0.7}, "mean_basin_volumes_Å3": {"Cs": 37.6, "K": 20.0, "Zr": 11.5, "Cl": 30.9}}, "ground_state": {"method": "r²SCAN+rVV10", "program": "our DFT code", "energy_above_hull_meV_per_atom": 38, "magnetic_order": "antiferromagnetic"}, "notes_on_the_results": {"notes": ["The remaining notes are on the crystal's structure and ground state.", "The crystal's relaxation began in space group P-1 with 12 atoms in the primitive cell, and ended within 0.03 Å of the higher symmetry of space group P2/m.", "Where a spin is spread over several atoms, as here, the gap in r²SCAN+rVV10 was typically about half of HSE06's in our tests."]}, "run_times": {"this_property": ["Our DFT code, r²SCAN+rVV10 single point with Bader charges (24 atoms, 60 k-points, spin-polarised): 98 s on 16 vCPUs (Intel Xeon)."]}}